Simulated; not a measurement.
{"formula": "SrGe4O9", "space_group": "P321", "property": "Seebeck coefficient against doping and temperature", "of": {"carriers": "holes"}, "method": {"name": "Boltzmann equation at a constant relaxation time, on HSE06's bands with spin–orbit coupling, as our own script fitted them to its levels and r²SCAN's", "program": "The DFT code and BoltzTraP2 26.3.1"}, "notes": ["BoltzTraP2 interpolated the bands from 59 k-points that symmetry leaves distinct, and misses further points near the edges by about 4 meV.", "Each mass is that of one parabolic band with as many holes and the same conductivity or Seebeck coefficient.", "While one sign of carrier conducts, the coefficient depends on how the relaxation time changes with energy, and not on its length. The second set of values has scattering in proportion to the density of states, which in doped crystals missed measurements by more, nearly always falling short, and sometimes had the wrong sign.", "Doping only moves the Fermi level in the static crystal's bands, which is crude at 10²¹ per cm³. Phonon drag and polarons are left out, and whether the crystal can be so doped or so heated isn't calculated.", "The remaining notes are on the crystal's structure and ground state.", "The gap in r²SCAN is typically 20 to 30% too narrow, by our tests."], "caution": "Some of these results are doubtful; see the notes after them.", "values": {"net_doping_per_cm3": [1e+18, 1e+19, 1e+20, 1e+21], "seebeck_coefficient_microvolt_per_K": {"300 K": [782, 584, 386, 186], "600 K": [822, 624, 425, 224], "900 K": [851, 653, 454, 255]}, "seebeck_coefficient_with_scattering_by_density_of_states_microvolt_per_K": {"300 K": [756, 558, 360, 169], "600 K": [814, 616, 418, 219], "900 K": [848, 649, 451, 252]}, "seebeck_coefficient_by_axis_microvolt_per_K": {"a": {"300 K": [806, 608, 410, 215], "600 K": [876, 678, 479, 282], "900 K": [912, 713, 515, 317]}, "c": {"300 K": [781, 583, 384, 184], "600 K": [818, 619, 420, 219], "900 K": [844, 646, 447, 248]}}, "conductivity_over_relaxation_time_1e18_per_ohm_m_s": {"300 K": [0.0044, 0.044, 0.44, 4.0], "600 K": [0.0027, 0.027, 0.26, 2.5], "900 K": [0.0019, 0.018, 0.18, 1.7]}, "conductivity_over_relaxation_time_by_axis_1e18_per_ohm_m_s": {"a": {"300 K": [0.00037, 0.0037, 0.037, 0.35], "600 K": [0.00031, 0.0031, 0.031, 0.3], "900 K": [0.00028, 0.0028, 0.028, 0.28]}, "c": {"300 K": [0.013, 0.13, 1.2, 11], "600 K": [0.0074, 0.074, 0.73, 6.8], "900 K": [0.005, 0.05, 0.5, 4.7]}}, "fermi_level_below_the_valence_band_top_eV": {"300 K": [-0.19, -0.13, -0.07, 0.0], "600 K": [-0.42, -0.31, -0.19, -0.06], "900 K": [-0.67, -0.49, -0.32, -0.13]}, "conductivity_mass_in_electron_masses": {"300 K": [6.4, 6.4, 6.4, 7.0], "600 K": [11, 11, 11, 11], "900 K": [15, 15, 15, 16]}, "seebeck_mass_in_electron_masses": {"300 K": [9.4, 9.4, 9.3, 8.5], "600 K": [6.4, 6.4, 6.3, 5.9], "900 K": [5.3, 5.3, 5.3, 5.1]}, "highest_power_factor_over_relaxation_time_1e10_W_per_m_K2_s": {"300 K": 14, "600 K": 12, "900 K": 11}, "doping_at_that_power_factor_per_cm3": {"300 K": 9e+20, "600 K": 1e+21, "900 K": 1e+21}, "seebeck_coefficient_at_that_power_factor_microvolt_per_K": {"300 K": 193, "600 K": 224, "900 K": 255}, "gap_of_these_bands_eV": 5.21}, "structure": {"cell": {"a": 11.376, "c": 4.77}, "sites": [["Sr", "3e", 0.3273, 0, 0], ["Ge", "1a", 0, 0, 0], ["Ge", "2d", "1/3", "2/3", 0.1077], ["Ge", "3f", 0.8204, 0, 0.5], ["Ge", "6g", 0.1499, 0.659, 0.6008], ["O", "3f", 0.5111, 0, 0.5], ["O", "6g", 0.0608, 0.1545, 0.237], ["O", "6g", 0.1101, 0.785, 0.7057], ["O", "6g", 0.1799, 0.5776, 0.8787], ["O", "6g", 0.2499, 0.5106, 0.3287]], "relaxed_in": "r²SCAN", "starting_structure": "a measured one from the Crystallography Open Database"}, "ground_state": {"method": "r²SCAN", "program": "dft", "energy_above_hull_meV_per_atom": 0, "magnetic_order": "none"}, "notes_on_the_results": {"notes": ["The holes are so heavy that they may hop rather than move in bands, which the calculation assumes.", "The bands are r²SCAN's, corrected by a fit to HSE06's own levels at 36 k-points. Near the edges the fit misses a point that is left out of it by about 3 meV, on average.", "The bands have a gap of 5.21 eV, against a gap of 4.05 eV in r²SCAN with spin–orbit coupling.", "Within 0.3 eV of their top, the valence bands have maxima at M (one valley), at K (one valley), at a point near k = (0, 0, 0.36) (2 valleys, 0.01 eV lower), at K (one valley, 0.03 eV lower) and further off at other points. Here k is in the reciprocal axes of the conventional cell. Near the valence band's top the fit misses one of HSE06's own levels by 36 meV, so a valley there may be only the fit's, and the holes' masses and coefficients may be well off. Valleys with a barrier of under 15 meV between them count as one.", "The values without an axis are for grains of all orientations side by side. It can conduct under 5% as well in the plane of a and b as it does at best, so the coefficient there is of little use.", "The highest power factor is sought among the dopings of 10¹⁷ to 10²¹ per cm³ that give the coefficient the carriers' own sign, and leave the Fermi level within 0.5 eV of the gap. At 600 and 900 K it is still rising at one of those limits."], "on_the_method": {"known_error": "In our only tests with gaps over 1 eV in r²SCAN, on three oxides and TiCoSb, whose gaps reach 2.2 eV, it fell short of all 14 measured coefficients, typically by a third."}}, "run_times": {"this_property": ["r²SCAN+SOC single point with band energies, 5 runs (42 atoms, 20 k-points): from 72 s (bands at 6 k-points) to 2.8 min (bands at 31 k-points) on 16 vCPUs (AMD EPYC), summing to 9.0 min.", "Gaussian-process model of a hybrid's correction to the bands, 3 runs: 1 to 2 s each on 4 vCPUs (AMD EPYC), summing to 4 s.", "HSE06+SOC single point with band energies, 5 runs (42 atoms, 16 k-points, bands at 6 k-points, light settings): 37 to 43 min each on 8 vCPUs (AMD EPYC), summing to 3.4 h.", "BoltzTraP2, band interpolation and Boltzmann transport (42 atoms, 58 bands, 59 irreducible k-points): 10 s on 4 vCPUs (AMD EPYC).", "BoltzTraP2, band interpolation and search for valleys (42 atoms, 58 bands, 59 irreducible k-points): 4 s on 4 vCPUs (AMD EPYC).", "Together these used 29 vCPU-hours."]}}